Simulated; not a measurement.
{"formula": "LaYO3", "space_group": "Pnma", "property": "point defect", "of": {"defect": "interstitial La"}, "method": {"name": "HSE06 supercell at one k-point, with the atoms relaxed from where r²SCAN left them after a search in PBEsol, and corrected for its size, with r²SCAN's changes of energy in a larger supercell of 200 atoms", "program": "VASP 6.6.1, with our DFT code for the band gap and the permittivities, and pydefect 0.10.1 for the correction", "known_error": "This sort of defect wasn't checked systematically, but donors' levels deeper than 0.1 eV were 0.3 eV from measured ones on average, and anion vacancies' 0.5 eV; those tests had no larger supercell and no relaxation in the hybrid."}, "notes": ["Charges from +3 to −3 were calculated, in a supercell of 80 atoms whose images lie 11.8 Å apart. There, at one mean-value k-point, away from Γ, VASP relaxed 39 defect structures with PBEsol, and then, with r²SCAN, the best at each charge that the defect held. A relaxation stops, often at its first step in the second functional, once it is predicted to gain under 4 meV more in the first or 8 meV in the second, and that gain is counted. One that runs out of steps may have up to 50 meV left. The size correction (after Kumagai and Oba) uses a static permittivity of 29 to 58 by axis.", "Where La has a partly filled d or f shell, its levels are less sure, since its starting structures and spins come from semilocal functionals, and a hybrid too can misplace such a shell. Much of the conduction-band bottom lies on La, whose 4f levels r²SCAN misplaces, so the defect's levels are less sure than usual.", "Each charge's spin was chosen at a k-point that splits degenerate levels, and in PBEsol unless another came close there, so a higher one may be the true one. Only its likeliest places were calculated, so a lower one may have been missed. Only the nearest neighbours are listed, so longer bonds may be left out.", "The remaining notes are on the crystal's structure and ground state.", "The gap in r²SCAN is typically 20 to 30% too narrow, by our tests."], "caution": "Some of these results are doubtful; see the notes after them.", "values": {"host_band_gap_eV": 6.33, "stable_charges": null, "transition_levels": [{"charges": "+3/+2", "above_valence_band_eV": 4.16, "below_conduction_band_eV": 2.18}, {"charges": "+2/0", "above_valence_band_eV": null, "below_conduction_band_eV": null}, {"charges": "0/-1", "above_valence_band_eV": 4.61, "below_conduction_band_eV": 1.72}, {"charges": "-1/-3", "above_valence_band_eV": 5.21, "below_conduction_band_eV": 1.12}]}, "structure": {"cell": {"a": 6.089, "b": 8.526, "c": 5.884}, "sites": [["La", "4c", 0.049, 0.25, 0.4843], ["Y", "4a", 0, 0, 0], ["O", "4c", 0.4405, 0.25, 0.6296], ["O", "8d", 0.1937, 0.569, 0.692]], "relaxed_in": "r²SCAN", "starting_structure": "a calculated one from the Materials Project"}, "ground_state": {"method": "r²SCAN", "program": "our DFT code", "energy_above_hull_meV_per_atom": 16, "magnetic_order": "none"}, "notes_on_the_results": {"notes": ["VASP then relaxed the perfect cell and seven of the defect's structures in HSE06, on the same lattice. The perfect cell's atoms moved by up to 0.02 Å, which gained 0.00 eV, and the defect's structures were given the same moves beforehand. The valence-band top is the perfect cell's highest level, moved by r²SCAN's step from its k-point to the true top. The gap of 6.33 eV is HSE06's by our DFT code on r²SCAN's structure, plus the 0.02 eV by which relaxing widened it at the cell's k-point.", "The study in r²SCAN has these doubts. The closed shell at a charge of +1 came out unstable beside a stable open one, from whose structure it wasn't started. So a lower form or spin of it may have been missed, and its energy and levels aren't settled. The hybrid started only from its structures, so a level beside a charge of +1 isn't settled here either.", "With r²SCAN, VASP also relaxed the states that are stable or nearly so in a larger supercell, of 200 atoms whose images lie 15.8 Å apart, and corrected them likewise. That changed their energies by −0.12 eV at +3, −0.28 eV at +2, +0.07 eV at +1, −0.05 eV at 0, −0.05 eV at −1, −0.11 eV at −2 and −0.64 eV at −3. HSE06 wasn't run in that cell, and its energies at those charges are given the same changes. A still larger cell might move a level by up to as much again, either way.", "As the Fermi level rises through the gap, the defect's charge seems to go from +3 to +2, then 0, then −1, then −3. (+3/+2) lies 4.16 eV above the valence-band top and 2.18 eV below the conduction-band bottom. (+2/0) isn't settled, and came out 4.53 eV above the valence-band top and 1.80 eV below the conduction-band bottom. It takes more than one electron at once (negative U), and there the charge +1 lies 0.45 eV higher. (0/−1) lies 4.61 eV above the valence-band top and 1.72 eV below the conduction-band bottom. (−1/−3) lies 5.21 eV above the valence-band top and 1.12 eV below the conduction-band bottom. It takes more than one electron at once (negative U), and there the charge −2 lies 0.35 eV higher.", "Counting from the valence-band top, the study from r²SCAN's energies, in HSE06's gap of 6.31 eV on r²SCAN's structure, has (+3/+2) at 4.15 eV; (+2/0) at 4.50 eV; (0/−1) at 4.61 eV; (−1/−3) at 5.13 eV. Not all of that study's levels are settled.", "At a charge of +3, it has 4 O at 2.13 to 2.31 Å, and one La atom has moved 0.8 Å away from it. At a charge of +2, with one unpaired electron and 65% of the atoms' spin on two La, it has 5 O at 2.27 to 2.54 Å, and one Y atom has moved 1.2 Å away from it. At a charge of 0, with one unpaired electron and 72% of the atoms' spin on two La, it has 5 O at 2.37 to 2.70 Å and 1 La at 2.64 Å, and one O atom has moved 1.2 Å away from it. At a charge of −1, it has 5 O at 2.43 to 2.73 Å and 1 La at 2.62 Å, and one O atom has moved 1.1 Å away from it. At a charge of −3, it has 5 O at 2.46 to 2.67 Å, 1 La at 2.63 Å and 1 Y at 2.96 Å, and one O atom has moved 1.1 Å away from it.", "At a charge of +1 it can rearrange, but the best such structure that was found misses being stable by 0.45 eV where it comes nearest: it has 5 O at 2.30 to 2.61 Å and 1 La at 2.67 Å, and one La atom has moved 1.5 Å away from it.", "The defect's own relaxation in HSE06 gained 0.03 eV at +3, 0.05 eV at +2, 0.04 eV at +1, 0.03 eV at 0, 0.03 eV at −1, 0.03 eV at −2 and 0.04 eV at −3.", "The following capture's numbers are only for information, and aren't settled, since one of its two states isn't counted as stable. At a charge of 0 the defect can capture a hole from the valence-band top, which frees 4.09 eV. The atoms then rearrange, by 70.9 amu^½ Å in mass-weighted distance, and give 0.77 eV to phonons, so the emission peaks at 3.32 eV. Of that relaxation, 0.37 eV is the correction for the cell's size, mostly for the ions' polarisation beyond it. The motion and its forces are only those within the cell. An atom moves by 1.5 Å or more, so that distance is too long if a like site lies nearer. By the forces that set off that motion, the phonons' mean energy is 54 meV, and so the Huang–Rhys factor is 14. That makes the band 0.48 eV wide at half its height in the cold, and 0.54 eV at 300 K. The two states' parabolas cross 3.6 eV up, which is the classical barrier to capture without light. Any error in HSE06's gap passes into these energies. This capture is at the level (+1/0), 4.09 eV above the valence-band top and 2.24 eV below the conduction-band bottom. That isn't among the levels above, since the state at a charge of +1 misses being stable by 0.45 eV where it comes nearest. In that state, it has 5 O at 2.30 to 2.61 Å and 1 La at 2.67 Å, and one La atom has moved 1.5 Å away from it.", "HSE06 often makes so wide a gap too narrow, by a few tenths of an eV or, in the widest, by over 2 eV, so levels may lie further from one edge or both than is given, and one just inside the true gap may be missed."]}, "run_times": {"this_property": ["Our DFT code, r²SCAN single point (20 atoms, 36 k-points): 6 s on 4 vCPUs (AMD EPYC 9R45).", "Our DFT code, HSE06 single point with band energies (20 atoms, 24 k-points, bands at 8 k-points): 1.9 min on 16 vCPUs (AMD EPYC).", "Our DFT code, r²SCAN single point with band energies (20 atoms, 64 k-points, bands at 4 k-points): 11 s on 4 vCPUs (AMD EPYC).", "Our DFT code, r²SCAN DFPT Γ-point phonons, permittivity and Born charges with their ground state (20 atoms, 36 k-points, further k-points of its own for the field's response): 5 s on one H100 GPU.", "pydefect, finite-size charge corrections, 57 runs: 2 to 4 s each on 4 vCPUs, summing to 2.4 min.", "Its runs, timed or not, include those on the perfect crystal, and the semilocal search for the defect's structures."]}}